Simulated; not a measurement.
{"formula": "PuNiC2", "space_group": "Amm2", "property": "band gap", "method": {"name": "HSE06, without phonons or spin–orbit coupling", "program": "dft", "known_error": "In our tests HSE06 closed several narrow gaps, of up to 0.3 eV, and an optical one of 0.75 eV. A zero can also be false where the real crystal has a lower symmetry."}, "notes": ["The remaining notes are on the crystal's structure and ground state.", "A partly filled 5f shell has several states in r²SCAN, and a calculation can end in one that is up to 0.1 eV per atom above the lowest, with another gap and another ranking of the magnetic orders. In our tests, r²SCAN's volumes for metals with moments on plutonium ran from 6% too small to 10% too large.", "The ground state's moments on plutonium are the spins alone, without the orbital moments that spin–orbit coupling brings. The real moments on plutonium, and their order, may be quite different, and in many such metals they vanish.", "DFT can miss strong correlation in the 5f bands of plutonium, so the real states at the Fermi level may be quite different.", "r²SCAN can give a metal moments that are too large, or that the real one lacks, and can choose the wrong order."], "caution": "Some of these results are doubtful; see the notes after them.", "values": {"band_gap_eV": 0.0}, "structure": {"cell": {"a": 3.747, "b": 4.53, "c": 5.982}, "sites": [["Pu", "2a", 0, 0, 0], ["Ni", "2b", 0.5, 0, 0.3908], ["C", "4e", 0.5, 0.1518, 0.6996]], "relaxed_in": "r²SCAN", "starting_structure": "a calculated one from the Materials Project"}, "ground_state": {"method": "r²SCAN", "program": "dft", "energy_above_hull_meV_per_atom": 0, "band_gap_eV": 0.0, "band_gap_with_spin_orbit_eV": 0.0, "magnetic_order": "antiferromagnetic"}, "notes_on_the_results": {"notes": ["HSE06's state is the lower of two that were found with the d or f orbitals filled differently, by 4 meV per atom.", "The remaining notes are on the crystal's structure and ground state.", "Spin–orbit coupling takes the ground state's density of states at the Fermi level from 0.46 to 0.66 per eV per atom. So large a change may come from a sharp peak, and is then unreliable."]}, "run_times": {"this_property": ["HSE06 single point with band energies, 4 runs (8 atoms, 144 k-points, bands at 5 k-points, spin-polarised): 3.6 to 9.2 min each on 16 vCPUs (AMD EPYC), summing to 24 min.", "PBEsol+U single point, 4 runs (8 atoms, 32 k-points, spin-polarised): 5 to 15 s each on 4 vCPUs (AMD EPYC), summing to 33 s.", "PBEsol+U search for the lowest filling of the orbitals (8 atoms, 32 k-points, spin-polarised, light settings): 18 s on 4 vCPUs (AMD EPYC).", "Together these used 6.4 vCPU-hours."]}}